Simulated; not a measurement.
{"formula": "CoCu2", "space_group": "Cmcm", "property": "Bader charges", "method": {"name": "r²SCAN, with Bader's analysis of the density", "program": "our DFT code", "known_error": "In our tests on over 100 crystals, our DFT code's and VASP's mean charges of an element differed by 0.01 e in the median, and by about 0.3 e at most, in perchlorates, where our DFT code's match a calculation with all the electrons."}, "notes": ["A Bader charge is not an oxidation state: in a salt it's usually smaller, and in an alloy it also counts how the atoms share the space.", "Our own script averages the atoms' charges, and gives any maximum of the density on a bond between two like atoms of a non-metal or metalloid to those atoms.", "Electrons between the atoms, as in an electride, count as an atom's unless the density has a maximum there.", "The remaining notes are on the crystal's structure and ground state.", "r²SCAN puts the magnetic metals Cr, Fe and Co too low in energy beside many of their compounds, so one that has been made can seem unstable, most of all where that element is among its competing phases.", "r²SCAN can give a metal moments that are too large, or that the real one lacks, and can choose the wrong order."], "structure": {"cell": {"a": 2.498, "b": 13.198, "c": 4.112}, "sites": [["Co", "4c", 0, 0.2283, 0.25], ["Cu", "4c", 0, 0.5588, 0.25], ["Cu", "4c", 0, 0.8922, 0.25]], "relaxed_in": "r²SCAN", "starting_structure": "a calculated one from the Alexandria database"}, "values": {"mean_charges_e": {"Co": 0.06, "Cu": -0.03}, "mean_basin_volumes_Å3": {"Co": 11.3, "Cu": 11.3}}, "ground_state": {"method": "r²SCAN", "program": "our DFT code", "energy_above_hull_meV_per_atom": 107, "magnetic_order": "antiferromagnetic"}, "run_times": {"this_property": ["Our DFT code, r²SCAN single point with Bader charges (12 atoms, 640 k-points, spin-polarised): 80 s on 16 vCPUs (Intel Xeon)."]}}